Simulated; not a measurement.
{"formula": "ZnAs2", "space_group": "P2_1/c", "property": "barrier to an atom's migration", "of": {"atom": "Zn", "mechanism": "vacancy", "path": "the easiest"}, "method": {"name": "r²SCAN in a supercell, on paths from nudged elastic bands in the learned potential PET-MAD", "program": "The DFT code, with UPET 0.3.1 and ASE 3.30 for the paths", "known_error": ""}, "notes": ["The barrier is the least energy, above the lowest form of one isolated vacancy, at which the hops that were found join into an endless path. The energy to make the vacancy, its binding to other defects, and zero-point motion are left out.", "The supercell has 48 atoms and repeats every 10.9 Å, with the crystal's lattice held. The supercell is neutral, but its vacancy may pass charge to the crystal's bands, and a real one may be charged.", "The potential's own figures come from structures that the learned potential PET-MAD relaxed and DFT didn't. The potential was trained on r²SCAN.", "The limiting hop is that of DFT's path, and needn't be the one that sets the potential's own barrier.", "For such a defect a potential can be much farther from DFT than for a simple ion in a salt.", "An element's sites are numbered in the order in which the structure lists them.", "The search follows a limited number of forms and hops, and can miss a lower path.", "Fixed settings of the search for hops, unless a run says otherwise: BFGS relaxes the defect's forms to 0.015 eV/Å or for 150 steps, whichever comes first. Each hop is first relaxed halfway along, in up to 5 of the roomiest ways past the atoms in between. Only hops that may bear on a barrier, and a few more, get a band, by one of those ways. Another way gets one only if its middle lies below that band's top, so a lower way can be missed. A band starts with 5 to 9 images between its ends, and has springs of 1 eV/Å² and the improved tangent. FIRE moves it to 0.3 eV/Å or for 25 steps, and then, with its top image climbing and looser limits for the others, to 0.04 eV/Å or for 80 steps. A band that passes a resting place is split there. A top image that hasn't settled is then moved on its own, by BFGS. A hop is given up if its ends relax to other places, if over 0.12 eV/Å is left on its top image, or if an atom jumps over 2.2 Å between images. In a larger cell BFGS relaxes each form and saddle to 0.01 eV/Å or for 110 steps, with a saddle kept from moving along its unstable mode, or along its band if none is found. It counts as lost there if its fastest atom's distance to one of its 4 nearest neighbours changes by over 0.3 Å. Any band still running 120 minutes into the search is stopped, and so is any relaxation at 180 minutes.", "Fixed settings of the denser bands in PET-MAD: up to 12 hops that still have no saddle, and may decide the easiest path or the barrier that was asked for, get such bands from two starts, and keep the lower. Those have 7 to 35 images between their ends, whatever number the run has set, and springs of 5 eV/Å². FIRE moves them whole for up to 250 steps, and only then do their top images climb, by BFGS. They are given up 220 minutes into the search, and in this potential the search's other two limits on time are 180 minutes longer than usual.", "Fixed settings of DFT's correction of a hop: it takes up to 10 quasi-Newton steps, which start from the potential's force constants and move no atom over 0.2 Å. They end once the next is predicted to change the energy by under 0.02 eV, or 0.06 after the last that is allowed, and that change is added. A saddle whose first forces reach 0.15 eV/Å (rms) is also tested by a step off it, if any step is left."], "caution": "Some of these results are doubtful; see the notes after them.", "values": {"barrier_eV": 1.27, "path_crosses_the_crystal": "along c", "hops_calculated_in_DFT": [{"between": "Zn1 and Zn1", "length_Å": 4.01, "direction": "along c", "saddle_above_the_lowest_form_eV": 1.27}, {"between": "Zn2 and Zn2", "length_Å": 4.34, "saddle_above_the_lowest_form_eV": 1.75}], "energy_above_the_lowest_form_eV": {"Zn1": 0.0, "Zn2": 0.34}, "neighbours_of_the_moving_atom": {"at_the_limiting_saddle": "4 As at 2.42 to 2.81 Å, 2 more As at 3.29 to 3.33 Å and 2 Zn at 3.59 to 4.15 Å", "nearest_other_atom_there": "As at 3.90 Å", "nearest_As_there_had_they_not_moved": "2.24 to 3.09 Å", "nearest_As_when_it_is_on_its_lattice_site": "4 at 2.41 to 2.47 Å"}, "by_the_learned_potential_alone": {"barrier_without_size_correction_eV": 1.44, "energies_along_the_limiting_hop_without_size_correction_eV": [0.0, 0.45, 1.38, 1.62, 1.52, 1.28, 0.83, 0.28, 0.01], "limiting_hop_bows_by_Å": 0.8}}, "structure": {"cell": {"a": 9.274, "b": 7.69, "c": 8.015, "beta": 102.48}, "sites": [["Zn", "4e", 0.0817, 0.2493, 0.3946], ["Zn", "4e", 0.3888, 0.6002, 0.2232], ["As", "4e", 0.067, 0.7442, 0.8924], ["As", "4e", 0.2377, 0.5127, 0.4329], ["As", "4e", 0.2434, 0.5082, 0.9364], ["As", "4e", 0.3852, 0.5759, 0.7194]], "relaxed_in": "r²SCAN", "starting_structure": "a measured one from the Crystallography Open Database"}, "ground_state": {"method": "r²SCAN", "program": "dft", "energy_above_hull_meV_per_atom": 0, "magnetic_order": "none"}, "notes_on_the_results": {"notes": ["As the potential relaxes it in this supercell, without DFT, the vacancy is lowest at Zn1. It is 0.08 eV higher at Zn2.", "The barrier isn't corrected for the strain between the defect and its periodic copies, which is often worth 0.1 eV. The potential's correction, from a cell of 288 atoms (18.8 Å), wasn't applied, since the potential misses r²SCAN's energy for a form or saddle here by over 0.2 eV. The potential's own barrier is about the same in both cells, at 1.44 and 1.41 eV.", "With the vacancy at rest the supercell has an empty level that is no higher than the top of the crystal's valence band, so the vacancy itself is probably charged.", "The supercell's net moment is 0.5 μB with the vacancy at rest, and 0.0 at the saddle. Each was started from one pattern of spins, and other states of the spins or orbitals, which weren't searched, could shift the barrier.", "On the potential's vacancy and saddle, r²SCAN found forces of 0.15 eV/Å (rms). Relaxing them in r²SCAN moved atoms by up to 0.16 Å. That took 1 step for the vacancy and 2 steps for the saddle.", "Of 17 candidate hops, the potential has a finished band for 15. With no correction for the cell's size, it has the limiting hop's top at 1.62 eV. The lowest hops that this calculation left to the potential are one from Zn1 to Zn2, of 4.41 Å, with its top at 2.01 eV; one from Zn1 to Zn2, of 4.36 Å, at 2.02 eV; another from Zn1 to Zn2, of 4.36 Å, at 2.13 eV. Those with no finished band include one from Zn1 to Zn2, of 5.96 Å, whose roughly relaxed middle lies at 3.35 eV.", "By the potential alone, on structures that it relaxed and with its size corrections, joining hops into one network in the bc plane takes 0.52 eV more than its own easiest path.", "Joining hops into one network in all three directions takes 1.96 eV, by a calculation that rests partly on structures which only the potential relaxed.", "In the supercell the potential has 1.44 eV for the saddle that limits its own easiest path, and on the same structures, with no atom moved, a second potential, PET-OMat, has 1.46 eV.", "The remaining notes are on the crystal's structure and ground state.", "At its size, the gap in r²SCAN is typically 20 to 40% too narrow, by our tests, and can be under half the real one."]}, "run_times": {"this_property": ["The learned potential PET-MAD, relaxations and nudged elastic bands for a vacancy's hops, then single points of the smaller cell in PET-OMat (47 atoms, at least 15 paths, minima and saddles relaxed again with 287 atoms): 6.2 min on 16 vCPUs (AMD EPYC).", "The learned potential PET-MAD, finite-difference Hessian to precondition DFT's steps, 4 runs (47 atoms): 32 to 36 s each on 4 vCPUs (AMD EPYC), summing to 2.2 min.", "r²SCAN single point, 10 runs (47 atoms, 4 k-points, spin-polarised): 16 to 49 s each on 16 vCPUs, summing to 5.0 min.", "Together these used 3.1 vCPU-hours."]}}